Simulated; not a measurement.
{"formula": "SnAsN", "space_group": "P2_1/c", "property": "relaxed structure and formation energy", "method": {"name": "r²SCAN+rVV10", "program": "dft", "known_error": "On layered crystals in our tests, it missed measured formation enthalpies by 0.08 eV per atom and volumes by 1.9% on average. Its competing phases and elements may have used any of our builds. Put on one zero, their energies agreed within 0.13 meV per atom in nine of ten, but about one magnetic run in fifty ended in another state."}, "notes": ["The values with spin–orbit coupling rest on a further run, with no atom moved. All the others leave it out.", "The hull is built from a list of measured and predicted phases of these elements, in the same method. Most of those were relaxed by a learned potential and then loosely by DFT, which in a few left the potential's cell as it was.", "The states at the Fermi level are averaged over about 0.1 eV.", "Our list of phases has no other structure of this formula, so none was compared."], "values": {"formation_energy_eV_per_atom": 0.026, "energy_above_hull_meV_per_atom": 105, "cohesive_energy_eV_per_atom": 3.75, "band_gap_eV": 0.0, "states_at_fermi_level_per_eV_per_atom": 0.16, "unenhanced_sommerfeld_coefficient_mJ_per_K2_per_mol_of_atoms": 0.39, "density_g_per_cm3": 4.58, "volume_Å3_per_atom": 25.1, "magnetic_order": "none", "formation_energy_with_spin_orbit_eV_per_atom": 0.03, "band_gap_with_spin_orbit_eV": 0.0, "states_at_fermi_level_with_spin_orbit_per_eV_per_atom": 0.17, "dimensions_of_bonding": 2, "is_polar": false, "nearest_neighbours_Å": {"N–N": 1.1, "Sn–As": 2.75}, "neighbours": {"Sn": "5 As (1 at 2.75, 1 at 2.84 and 3 at 2.85 Å) [SnAs₅ square pyramid]", "As": "5 Sn (1 at 2.75, 1 at 2.84 and 3 at 2.85 Å)", "N": "1 N at 1.10 Å"}, "shortest_distances_of_other_pairs_Å": {"Sn–Sn": 3.61}, "lowest_mixture_of_other_formulas": [{"formula": "SnAs", "space_group": "I4mm", "share_of_atoms": 0.667, "formation_energy_eV_per_atom": -0.094, "structure_is_by_analogy": true}, {"formula": "N2", "space_group": "P4_2/mnm", "share_of_atoms": 0.333, "formation_energy_eV_per_atom": -0.047, "structure_is_from": "the Materials Project"}], "energy_above_that_mixture_meV_per_atom": 105}, "structure": {"cell": {"a": 9.722, "b": 3.973, "c": 7.932, "beta": 100.54}, "sites": [["Sn", "4e", 0.1193, 0.2502, 0.4016], ["As", "4e", 0.1688, 0.7493, 0.163], ["N", "4e", 0.4785, 0.0966, 0.4533]], "relaxed_in": "r²SCAN+rVV10", "before_relaxation": {"source": "a calculated one from the Alexandria database", "space_group": "P2_1/c", "cell": {"a": 11.125, "b": 4.024, "c": 8.036, "beta": 95.16}, "sites": [["Sn", "4e", 0.1021, 0.25, 0.3875], ["As", "4e", 0.1496, 0.75, 0.1435], ["N", "4e", 0.4647, 0.0755, 0.464]]}}, "notes_on_the_results": {"notes": ["DFT reaches this structure both by itself and after a learned potential has taken the relaxation's first steps. No distortion of lower symmetry was looked for, except any that an order of spins or orbitals brings, so the crystal may be unstable against one.", "Through its 5 As, Sn shares edges with 8 Sn, and corners with 4 Sn (Sn–As–Sn 161°). That count leaves out N.", "The strongest bonds, judged by their lengths, form layers and separate N₂ groups, and the shortest contact between those is N–N at 3.30 Å. That joins two of one kind of part, and not parts of different kinds.", "The formation energy is relative to grey Sn, grey As and N₂ molecules.", "No moments survive from a start with parallel spins."]}, "run_times": {"relaxation_and_ground_state": ["The learned potential PET-MAD, first guess at the structure, which DFT may not use (12 atoms): 16 s on 4 vCPUs (Intel Xeon).", "r²SCAN+rVV10 single point, 2 runs (12 atoms, spin-polarised): 16 s (24 k-points) and 17 s (30 k-points) on 4 vCPUs (AMD EPYC).", "r²SCAN+rVV10 single point, 2 runs (12 atoms, 120 k-points, light settings): 6 s and 11 s (spin-polarised) on 16 vCPUs (AMD EPYC).", "r²SCAN+rVV10 relaxation, 5 runs (12 atoms): from 12 s (48 k-points, 7 steps) to 26 s (120 k-points, 9 steps) on 16 vCPUs (AMD EPYC), summing to 99 s.", "r²SCAN+rVV10 single point with band energies (12 atoms, 140 k-points, bands at 222 k-points): 19 s on 16 vCPUs (AMD EPYC).", "r²SCAN+rVV10 single point with density of states (12 atoms, 72 k-points, 576-point k-mesh for the density of states): 13 s on 16 vCPUs (AMD EPYC).", "r²SCAN+rVV10+SOC single point with density of states (12 atoms, 72 k-points, 576-point k-mesh for the density of states): 40 s on 16 vCPUs (AMD EPYC).", "Together these used 53 vCPU-minutes."]}}